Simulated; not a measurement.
{"material": "amorphous SiO₂/largely crystalline HfO₂ with an oxide layer of 50% Ca and 50% U", "family": "dipole layers between amorphous silica and largely crystalline hafnia", "design": {"dopant": "U", "codopant": "Ca", "share": 50}, "added_cations_1e14_per_cm2": {"Ca": 3.63, "U": 3.63}, "method": "Learned potentials made this structure. NEP89 quenched the two films, and PET-MAD relaxed them, and then, with every mass set to 25 u, melted the middle of the stack at 5000 K, held it at 3200 K for 4.5 ps, cooled it to 1400 K in 9 ps and then to 100 K, and relaxed it. r²SCAN at 500 eV (PAW, Γ point, dipole correction) then relaxed it for up to 12 steps, towards 0.12 eV/Å. Atoms tagged 0 stayed where the potentials put them, and those tagged 2 moved as one body. The undoped stacks' and crystalline oxides' values were calculated beforehand in the DFT code, with the same PAW files. A threshold shift is the vacuum step of a blank, which is the same stack with a layer of HfO₂, less this stack's.", "check_against_measurements": "This method missed its check: for six elements, differences between mean shifts were 0.32 V off, where 0.25 was allowed and predicting no change gives 0.44. That supports a large change's direction, and not its size. The other quantities are unchecked. No measured shift was compared for Ca. No measured shift was compared for U.", "limits": "There is no silicon channel, gate metal or fixed charge, and the layer was put at the interface by hand. The potentials have no explicit long-range electrostatics. PET-MAD's energies favour large dipoles more than r²SCAN's do, so it probably exaggerates differences between layers. The slab's free faces can set its gap. The melt's height is fixed by an assumed volume for each oxide, which the added thickness mostly repeats.", "note": "This is one small glass. Its step scatters from glass to glass by 0.6 to 1.2 V, depending on the layer, so only the mean of many is a prediction. A state's shares are as the DFT code divides it among the atoms, and another division would give other shares.", "zero_of_the_shifts": "The blank only adds HfO₂ to HfO₂, which should shift nothing, yet its vacuum step lies 0.26 ± 0.05 V from that of the stack with no layer, for an unknown cause. So the zero of these shifts is unsure by about that much, and those from the blank were mostly more negative than the measured ones.", "threshold_shift_of_all_cells_V": {"mean": -0.321, "standard_error": 0.074, "cells": 124, "mean_from_the_stack_with_no_layer": -0.041}, "r2SCAN": {"vacuum_step_hafnia_less_silica_eV": -2.328, "slab_gap_eV": 1.427, "highest_filled_state_shares": {"O": 0.94, "Si": 0.03, "Hf": 0.0, "Ca": 0.02, "U": 0.01}, "lowest_empty_state_shares": {"O": 0.12, "Si": 0.0, "Hf": 0.01, "Ca": 0.0, "U": 0.87}, "threshold_shift_V": 1.237, "largest_force_left_eV_per_angstrom": 0.082, "dopants": {"Ca": {"effective_coordination_number": 5.14, "oxygen_bond_angstrom": 2.378, "share_of_its_oxygens_on_Si": 0.59, "share_of_its_oxygens_on_Hf": 0.41}, "U": {"effective_coordination_number": 4.32, "oxygen_bond_angstrom": 2.001, "share_of_its_oxygens_on_Si": 0.4, "share_of_its_oxygens_on_Hf": 0.45}}, "Si_O_Si_bridges": 38, "oxygens_on_one_Si": 20, "O_O_bonds": 0}, "structure_from_the_learned_potentials": {"cell_angstrom": [10.5, 10.5, 30.0], "elements": "O O O Si O O Si Si O O O O O O Si O O Si Si O O O Si O O Si Si Si Si O O O Si Si O O O O O O O O O Si O Si O O O O O O Si Si Si O Si O Si O Si O O Si O Si Si O O O O O O O Hf Hf O O O Hf O O O Hf O Hf Hf O O O O Hf O Hf O O Hf O Hf O Hf O O Hf O Hf O O O O O O Hf O O O O Hf Hf Hf O O O O O Hf O Hf O O O Hf Hf Hf O O Hf O Hf O O O O O Ca O U O U O O O O U O Ca O O O O O O Ca O O O U Ca", "tags": "010101000100110001111001111100000010100001110011001100111000000011110011212111122111122221111111211112222122122221112211222111121211211221221121111111111111111111111111", "positions_angstrom": [[1.491, 1.993, 8.924], [5.655, 3.028, 12.191], [9.067, 2.102, 5.418], [7.697, 7.427, 12.928], [9.126, 8.83, 7.576], [2.025, 7.154, 9.854], [10.117, 4.784, 8.3], [3.852, 3.66, 6.587], [1.049, 8.034, 7.643], [4.299, 8.209, 10.648], [8.272, 7.332, 5.576], [5.706, 0.946, 8.145], [6.87, 2.013, 10.009], [0.236, 10.24, 8.8], [5.2, 6.271, 7.202], [8.322, 10.027, 5.381], [3.523, 3.583, 8.147], [1.174, 0.548, 9.809], [5.621, 2.914, 10.599], [1.498, 5.88, 12.121], [8.559, 4.897, 15.04], [2.605, 4.09, 5.675], [10.39, 8.672, 8.578], [0.409, 0.974, 11.174], [5.938, 8.212, 17.342], [10.458, 1.35, 12.731], [8.099, 8.625, 10.293], [1.796, 2.207, 14.852], [1.323, 4.971, 6.049], [8.034, 4.657, 5.772], [4.728, 7.453, 6.196], [4.507, 6.543, 8.649], [7.152, 0.854, 8.896], [3.943, 8.838, 6.492], [2.352, 9.923, 10.109], [4.949, 4.838, 6.497], [10.445, 5.193, 9.852], [9.481, 3.463, 7.596], [6.614, 1.457, 5.699], [8.233, 0.871, 7.677], [0.058, 4.29, 5.31], [7.594, 10.046, 9.729], [9.084, 7.187, 13.769], [3.064, 8.487, 9.614], [1.112, 4.947, 7.678], [1.286, 8.006, 6.03], [3.33, 2.713, 14.729], [4.0, 2.414, 10.327], [4.82, 10.1, 6.065], [6.773, 6.34, 7.463], [6.692, 0.714, 18.035], [9.643, 8.163, 9.928], [9.26, 3.594, 5.979], [5.319, 1.043, 6.555], [2.748, 3.02, 9.398], [5.532, 2.49, 16.37], [1.411, 5.723, 10.55], [9.29, 6.03, 7.66], [9.034, 8.709, 5.951], [0.013, 8.662, 5.302], [8.076, 6.075, 6.579], [2.578, 8.879, 5.642], [1.52, 6.485, 5.552], [8.101, 0.973, 6.054], [7.038, 7.504, 9.745], [5.29, 1.249, 17.336], [9.131, 6.399, 15.21], [4.159, 7.527, 15.587], [3.565, 8.89, 8.071], [4.25, 2.17, 6.159], [1.623, 0.792, 15.607], [7.985, 8.651, 11.9], [6.87, 5.403, 23.992], [1.177, 6.124, 18.548], [4.158, 5.64, 24.092], [1.734, 8.164, 19.424], [9.214, 0.872, 18.997], [2.688, 1.61, 20.539], [8.097, 7.234, 16.208], [4.274, 1.738, 24.131], [8.182, 0.289, 24.134], [9.202, 2.304, 12.939], [4.48, 1.779, 18.709], [0.398, 1.352, 19.855], [8.242, 8.741, 18.953], [6.939, 7.331, 23.305], [1.376, 3.596, 22.522], [5.236, 7.353, 24.524], [10.455, 3.52, 24.111], [6.184, 0.486, 20.61], [0.174, 6.616, 15.71], [3.89, 8.642, 17.205], [3.506, 9.435, 19.206], [1.353, 5.061, 16.414], [8.28, 1.385, 21.767], [3.006, 4.178, 17.408], [9.532, 9.111, 23.927], [4.646, 4.579, 19.625], [4.353, 6.408, 20.309], [10.472, 7.379, 20.463], [7.623, 1.807, 19.742], [7.998, 8.089, 24.698], [8.285, 6.213, 22.16], [9.148, 5.14, 23.685], [5.665, 1.987, 22.698], [3.085, 3.236, 19.202], [2.688, 2.147, 23.049], [4.868, 5.427, 22.277], [4.452, 0.01, 16.765], [2.304, 5.053, 23.528], [2.952, 0.029, 24.291], [8.457, 9.044, 22.216], [6.36, 3.909, 22.543], [2.735, 5.247, 15.049], [3.484, 9.898, 21.988], [1.988, 4.234, 20.66], [10.231, 6.8, 24.171], [4.147, 8.967, 23.761], [6.697, 4.89, 18.909], [4.186, 0.313, 20.316], [4.605, 3.688, 24.606], [5.466, 0.048, 24.251], [7.993, 3.327, 23.59], [4.299, 5.688, 11.821], [1.077, 10.001, 20.371], [8.505, 7.464, 20.51], [5.483, 5.124, 14.575], [9.359, 1.832, 23.468], [6.498, 7.736, 13.949], [0.18, 0.383, 24.078], [6.307, 6.741, 20.164], [4.402, 4.086, 15.84], [6.802, 0.147, 22.625], [6.007, 6.776, 15.64], [6.903, 3.657, 20.696], [2.851, 7.381, 23.987], [1.661, 0.251, 22.558], [10.377, 10.482, 13.667], [1.267, 6.858, 22.78], [5.772, 8.802, 22.358], [0.369, 1.797, 21.932], [0.057, 5.17, 22.114], [0.809, 8.827, 22.894], [9.636, 3.252, 20.196], [3.047, 6.841, 13.472], [2.015, 8.752, 14.224], [0.705, 9.388, 15.316], [1.782, 8.684, 17.34], [0.012, 4.832, 19.482], [0.796, 3.287, 15.591], [8.532, 5.811, 19.318], [7.33, 10.076, 15.62], [5.801, 5.297, 17.171], [5.524, 6.408, 10.55], [1.367, 2.114, 13.262], [8.942, 3.069, 16.295], [2.274, 4.282, 10.306], [7.582, 3.234, 18.265], [2.591, 7.192, 21.126], [7.228, 6.104, 12.08], [1.212, 2.663, 18.641], [9.838, 9.853, 16.535], [7.611, 3.947, 13.0], [10.105, 4.467, 17.561], [3.555, 7.109, 18.659], [5.901, 4.403, 9.961], [7.708, 9.349, 17.201], [3.341, 3.606, 12.515]]}, "structure_after_r2SCAN": {"cell_angstrom": [10.5, 10.5, 30.0], "elements": "O O O Si O O Si Si O O O O O O Si O O Si Si O O O Si O O Si Si Si Si O O O Si Si O O O O O O O O O Si O Si O O O O O O Si Si Si O Si O Si O Si O O Si O Si Si O O O O O O O Hf Hf O O O Hf O O O Hf O Hf Hf O O O O Hf O Hf O O Hf O Hf O Hf O O Hf O Hf O O O O O O Hf O O O O Hf Hf Hf O O O O O Hf O Hf O O O Hf Hf Hf O O Hf O Hf O O O O O Ca O U O U O O O O U O Ca O O O O O O Ca O O O U Ca", "tags": "010101000100110001111001111100000010100001110011001100111000000011110011212111122111122221111111211112222122122221112211222111121211211221221121111111111111111111111111", "positions_angstrom": [[1.491, 1.993, 8.924], [5.642, 3.064, 12.15], [9.067, 2.102, 5.418], [7.769, 7.416, 12.829], [9.126, 8.83, 7.576], [2.012, 7.155, 9.84], [10.117, 4.784, 8.3], [3.852, 3.66, 6.587], [1.049, 8.034, 7.643], [4.273, 8.171, 10.661], [8.272, 7.332, 5.576], [5.706, 0.946, 8.145], [6.873, 2.036, 9.991], [0.23, 10.242, 8.788], [5.2, 6.271, 7.202], [8.322, 10.027, 5.381], [3.523, 3.583, 8.147], [1.164, 0.552, 9.793], [5.601, 2.916, 10.568], [1.518, 5.862, 12.102], [8.712, 4.886, 14.89], [2.605, 4.09, 5.675], [10.39, 8.672, 8.578], [0.356, 0.985, 11.135], [6.05, 8.181, 17.155], [10.488, 1.346, 12.706], [8.117, 8.646, 10.253], [1.909, 2.133, 14.748], [1.323, 4.971, 6.049], [8.034, 4.657, 5.772], [4.728, 7.453, 6.196], [4.507, 6.543, 8.649], [7.152, 0.854, 8.896], [3.943, 8.838, 6.492], [2.34, 9.922, 10.105], [4.949, 4.838, 6.497], [10.446, 5.189, 9.853], [9.481, 3.463, 7.596], [6.614, 1.457, 5.699], [8.233, 0.871, 7.677], [0.058, 4.29, 5.31], [7.608, 10.075, 9.744], [9.17, 7.2, 13.64], [3.053, 8.486, 9.606], [1.112, 4.947, 7.678], [1.286, 8.006, 6.03], [3.442, 2.612, 14.615], [3.988, 2.402, 10.313], [4.82, 10.1, 6.065], [6.773, 6.34, 7.463], [6.798, 0.687, 17.812], [9.656, 8.159, 9.929], [9.26, 3.594, 5.979], [5.319, 1.043, 6.555], [2.745, 3.013, 9.387], [5.7, 2.439, 16.115], [1.41, 5.723, 10.528], [9.29, 6.03, 7.66], [9.034, 8.709, 5.951], [0.013, 8.662, 5.302], [8.076, 6.075, 6.579], [2.578, 8.879, 5.642], [1.52, 6.485, 5.552], [8.101, 0.973, 6.054], [7.035, 7.557, 9.691], [5.408, 1.218, 17.092], [9.267, 6.385, 15.059], [4.268, 7.399, 15.437], [3.565, 8.89, 8.071], [4.25, 2.17, 6.159], [1.691, 0.745, 15.544], [7.994, 8.677, 11.853], [6.927, 5.346, 23.745], [1.336, 6.1, 18.288], [4.215, 5.583, 23.845], [1.84, 8.118, 19.193], [9.321, 0.878, 18.743], [2.753, 1.602, 20.263], [8.234, 7.193, 16.084], [4.332, 1.68, 23.884], [8.239, 0.231, 23.887], [9.253, 2.29, 13.059], [4.577, 1.771, 18.442], [0.506, 1.34, 19.599], [8.299, 8.771, 18.808], [6.997, 7.273, 23.058], [1.433, 3.539, 22.276], [5.294, 7.296, 24.278], [10.513, 3.463, 23.864], [6.246, 0.446, 20.367], [0.326, 6.616, 15.504], [4.011, 8.618, 16.976], [3.576, 9.441, 18.942], [1.527, 5.041, 16.163], [8.355, 1.33, 21.516], [3.147, 4.178, 17.17], [9.59, 9.053, 23.68], [4.724, 4.554, 19.422], [4.455, 6.384, 20.1], [10.554, 7.263, 20.193], [7.712, 1.76, 19.504], [8.056, 8.031, 24.451], [8.342, 6.156, 21.914], [9.205, 5.083, 23.438], [5.722, 1.93, 22.451], [3.18, 3.225, 18.956], [2.746, 2.089, 22.802], [4.925, 5.37, 22.03], [4.593, -0.028, 16.507], [2.361, 4.995, 23.282], [3.01, -0.028, 24.044], [8.514, 8.986, 21.969], [6.417, 3.851, 22.296], [2.878, 5.148, 14.749], [3.556, 9.882, 21.733], [2.064, 4.22, 20.422], [10.288, 6.743, 23.924], [4.205, 8.91, 23.514], [6.799, 4.821, 18.712], [4.25, 0.299, 20.067], [4.662, 3.63, 24.359], [5.523, -0.01, 24.004], [8.05, 3.27, 23.343], [4.379, 5.7, 11.798], [1.152, 9.965, 20.118], [8.566, 7.422, 20.278], [5.731, 5.029, 14.42], [9.416, 1.775, 23.221], [6.566, 7.702, 13.843], [0.237, 0.325, 23.832], [6.41, 6.714, 19.96], [4.562, 4.024, 15.631], [6.859, 0.09, 22.378], [6.141, 6.71, 15.509], [6.97, 3.583, 20.458], [2.908, 7.323, 23.74], [1.719, 0.193, 22.311], [10.455, 10.445, 13.607], [1.325, 6.8, 22.533], [5.83, 8.744, 22.111], [0.437, 1.739, 21.678], [0.115, 5.114, 21.873], [0.867, 8.769, 22.647], [9.765, 3.245, 19.968], [3.116, 6.923, 13.305], [2.206, 8.835, 14.14], [0.805, 9.34, 15.195], [1.892, 8.639, 17.097], [0.112, 4.843, 19.234], [0.932, 3.254, 15.453], [8.617, 5.766, 19.084], [7.448, 9.999, 15.423], [5.876, 5.232, 17.002], [5.568, 6.407, 10.497], [1.439, 2.056, 13.175], [9.111, 3.011, 16.057], [2.282, 4.29, 10.282], [7.698, 3.201, 18.036], [2.676, 7.178, 20.894], [7.308, 6.099, 11.965], [1.29, 2.703, 18.394], [9.927, 9.778, 16.431], [7.57, 3.935, 12.985], [10.22, 4.502, 17.322], [3.677, 7.113, 18.452], [5.834, 4.401, 9.882], [7.821, 9.325, 17.025], [3.301, 3.678, 12.463]]}, "run_times": ["melt and quench of 2 cells with the learned potential PET-MAD, 64 runs (168 atoms): 3,967 to 7,503 s each on 4 vCPUs (AMD EPYC).", "r²SCAN relaxation, 128 runs (168 atoms): 435 to 2,648 s each on 16 vCPUs (AMD EPYC, Intel Xeon).", "HSE06 single point, 4 runs (168 atoms): 721 to 2,052 s each on 16 vCPUs (AMD EPYC, Intel Xeon)."]}